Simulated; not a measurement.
{"series": "On bare hexagonal La₂O₃(0001), one La atom takes one tfac after another", "what_changes": "their number", "about": "These values are gathered from the members' own records, and the series may have further members that aren't given here. A pair of members is compared in the methods that have both. The methods disagree on it if two put it in opposite orders, each by more than any stated margin, and it's otherwise too close to tell if one is within that margin. Signs are counted likewise. A percentage is null where the mean size is within the margin. Agreement between methods doesn't show that they're right.", "quantities": [{"quantity": "the energy to take up the last ligand from its acid, in eV", "methods_and_checks": ["A model of a step in thermal atomic layer etching. Materials and reagents are varied systematically, so this pair needn't be a known or workable etch. Each value is the energy of its equation's right side less the left, so a large positive one is a very unfavourable step. What isn't in square brackets is a gas. Each gas is the one written molecule, though some would condense or form dimers, as those of Al and Ga do strongly. Plane-wave PAW DFT, with no zero-point terms. Learned potentials proposed the structures, r²SCAN+rVV10 converged them, and any other method is a single point on those. RPBE has no dispersion term, so can put a state that dispersion binds, as it does a large adsorbed molecule, far too high. This sort missed our check against whether acetylacetone etches oxide powders continuously, a little or not at all, which tests only an order. Over 9 cases, the energy of an atom's whole removal from one flat face in r²SCAN+rVV10 put 7 of 20 like pairs (35%) in the measured order, where the mark was 75% and chance gives 50%. So these energies alone don't tell which oxides an acid etches. No other acid was tested. Split afterwards, 4 of 6 pairs of one valence were right, but only 3 of the other 14. The likely reason is that these energies lack the entropy of the gas that is used up, and so favour a metal that takes more ligands. With two or more ligands on the atom, one search alone can miss a far lower form. "], "members": [{"member": "1", "note": "[surface] + Htfac → [La with 1 tfac, 1 H]. tfac is trifluoroacetylacetonate.", "r²SCAN+rVV10": -2.12, "HSE06-D3(BJ)": -2.2, "rev-vdW-DF2": -1.75, "RPBE": -0.64, "ωB97M-V": -2.2}, {"member": "2", "note": "[La with 1 tfac, 1 H] + Htfac → [La with 2 tfac, 2 H]. tfac is trifluoroacetylacetonate. Its own record lists a doubt.", "r²SCAN+rVV10": -2.6, "HSE06-D3(BJ)": -2.63, "rev-vdW-DF2": -2.17, "RPBE": -0.6, "ωB97M-V": -2.77}, {"member": "3", "note": "[La with 2 tfac, 2 H] + Htfac → [La with 3 tfac, 3 H]. With 3 tfac, 1 of the surface's own O has changed site. That state's energy includes this, on which the methods can differ much. tfac is trifluoroacetylacetonate. Its own record lists a doubt.", "r²SCAN+rVV10": -2.58, "HSE06-D3(BJ)": -2.52, "rev-vdW-DF2": -2.09, "RPBE": -0.14, "ωB97M-V": -2.79}], "agreement": {"margin": 0.03, "all methods but RPBE": {"on_each_member's_sign": {"agree": 3, "disagree": 0}, "on_each_pair's_order": {"agree": 2, "disagree": 0, "too_close_to_tell": 1}}, "all methods": {"on_each_member's_sign": {"agree": 3, "disagree": 0}, "on_each_pair's_order": {"agree": 0, "disagree": 2, "too_close_to_tell": 1}}, "HSE06-D3(BJ) against r²SCAN+rVV10": {"on_each_member's_sign": {"agree": 3, "disagree": 0}, "on_each_pair's_order": {"agree": 2, "disagree": 0, "too_close_to_tell": 1}, "mean_difference": -0.0167, "mean_absolute_difference_as_percent_of_the_mean_size": 2.3, "mean_absolute_difference_in_changes_between_members_as_percent_of_their_mean_size": 29.2}, "rev-vdW-DF2 against r²SCAN+rVV10": {"on_each_member's_sign": {"agree": 3, "disagree": 0}, "on_each_pair's_order": {"agree": 2, "disagree": 0, "too_close_to_tell": 1}, "mean_difference": 0.43, "mean_absolute_difference_as_percent_of_the_mean_size": 17.7, "mean_absolute_difference_in_changes_between_members_as_percent_of_their_mean_size": 25.0}, "ωB97M-V against r²SCAN+rVV10": {"on_each_member's_sign": {"agree": 3, "disagree": 0}, "on_each_pair's_order": {"agree": 2, "disagree": 0, "too_close_to_tell": 1}, "mean_difference": -0.153, "mean_absolute_difference_as_percent_of_the_mean_size": 6.3, "mean_absolute_difference_in_changes_between_members_as_percent_of_their_mean_size": 27.1}, "RPBE against r²SCAN+rVV10": {"on_each_member's_sign": {"agree": 3, "disagree": 0}, "on_each_pair's_order": {"agree": 0, "disagree": 2, "too_close_to_tell": 1}, "mean_difference": 1.97, "mean_absolute_difference_as_percent_of_the_mean_size": 81.1, "mean_absolute_difference_in_changes_between_members_as_percent_of_their_mean_size": 200.0}}}]}